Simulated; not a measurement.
{"formula": "Ca3V2O8", "space_group": "R-3m", "property": "dielectric response", "method": {"name": "r²SCAN perturbation theory, at 0 K", "program": "dft", "known_error": "In our tests against measurements, in r²SCAN, electronic permittivities under 5, in transition metals' compounds, were typically 10% off (4 crystals)."}, "notes": ["The indices and the reflectance, at normal incidence, hold well below the gap and above the vibrations, and the polarisability is by Clausius and Mossotti's relation. A single permittivity is a mean over directions, and the single index and the reflectance follow from the mean electronic permittivity. The principal indices are listed lowest first, and the birefringence is their spread.", "Tensors have x along a and y in the plane of a and b, and a Born tensor is that of the atom at its site's listed position, with a row for each direction of the field. An element's sites are numbered in the structure's order.", "The listed frequencies are harmonic, at Γ and transverse, with each degenerate set given once, and a negative one is imaginary. Stability away from Γ wasn't calculated.", "The remaining notes are on the crystal's structure and ground state.", "In our tests on thirteen oxides of pentavalent V, the gap in r²SCAN was from 13% narrower than the measured one to 30% wider, and more often wider."], "caution": "Some of these results are doubtful; see the notes after them.", "structure": {"cell": {"a": 5.523, "c": 18.821}, "sites": [["Ca", "3a", 0, 0, 0], ["Ca", "6c", 0, 0, 0.1962], ["V", "6c", 0, 0, 0.4038], ["O", "6c", 0, 0, 0.3145], ["O", "18h", 0.1642, 0.8358, 0.1005]], "relaxed_in": "r²SCAN", "starting_structure": "a calculated one from the Materials Project"}, "values": {"static_permittivity": null, "electronic_permittivity": 3.75, "ionic_permittivity": null, "refractive_index": 1.94, "principal_refractive_indices": [1.932, 1.932, 1.942], "birefringence": 0.01, "reflectance_below_the_gap": 0.102, "electronic_polarisability_Å3_per_formula_unit": 18.9, "static_permittivity_tensor": null, "electronic_permittivity_tensor": [[3.73, 0, 0], [0, 3.73, 0], [0, 0, 3.77]], "born_charges_e": [{"site": "Ca1", "mean": 2.58, "tensor": [[2.83, 0, 0], [0, 2.83, 0], [0, 0, 2.07]]}, {"site": "Ca2", "mean": 2.91, "tensor": [[2.6, 0, 0], [0, 2.6, 0], [0, 0, 3.55]]}, {"site": "V", "mean": 3.52, "tensor": [[3.51, 0, 0], [0, 3.51, 0], [0, 0, 3.54]]}, {"site": "O1", "mean": -1.79, "tensor": [[-0.99, 0, 0], [0, -0.99, 0], [0, 0, -3.38]]}, {"site": "O2", "mean": -1.98, "tensor": [[-2.68, 0.86, 0.56], [0.86, -1.68, -0.32], [0.57, -0.33, -1.58]]}], "infrared_active_frequencies_cm-1": [12, 65, 213, 219, 309, 359, 379, 384, 802, 860, 931], "permittivity_that_each_adds": null, "other_optical_frequencies_cm-1": [-120, 29, 97, 154, 177, 189, 296, 326, 406, 450, 796, 883, 907], "highest_polar_longitudinal_frequency_cm-1": 1012}, "measured": ["Measured on Ca3(VO4)2 (R3c): refractive index 1.89 (single crystal, about 2% Nd).", "Measured on Ca3(VO4)2 (R3c): refractive index 1.89 (single crystal)."], "ground_state": {"method": "r²SCAN", "program": "dft", "energy_above_hull_meV_per_atom": 2, "magnetic_order": "none"}, "notes_on_the_results": {"notes": ["The static permittivity is too unsure to count as a result. A vibration at Γ is imaginary, at 120i cm⁻¹, so in r²SCAN the crystal would distort, unless zero-point motion or heat holds it. The ions' response holds only at a minimum. Moving the atoms along the vibration at 120i cm⁻¹ would lower the space group to R-3. As calculated, the static permittivity would be 67.2 in the plane of a and b and 9.33 along c, with a mean of 47.9.", "The lowest optical vibration's kinetic energy is 100% O, and the highest one's 88% O and 12% V.", "By site, the lowest vibration's kinetic energy is 100% O2.", "The structure's symmetry forbids piezoelectricity."]}, "run_times": {"this_property": ["r²SCAN DFPT Γ-point phonons, permittivity and Born charges with their ground state (13 atoms, 4×4×4 k-mesh, further k-points of its own for the field's response): 16 s on 16 vCPUs (AMD EPYC)."]}}